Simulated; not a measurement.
{"film": "amorphous In₂O₃", "defect": "none", "method": "Plane-wave PAW DFT in VASP 6.6.1, with the potentials In_d, Ga_d_GW, Zn, O and H, at 450 eV, in a periodic amorphous cell of about 72 metal atoms, made self-consistent at the one k-point (¼, ¼, ¼). Each run begins with a rough one in PBEsol, which in a charged cell gives a BRMIX warning, as it starts from neutral atoms. Every run is a single point at a structure that r²SCAN relaxed in our DFT code, in a cell that a learned potential had quenched. r²SCAN and LAK are meta-GGAs, and HSE06 is a screened hybrid. A shift is a core electron's binding energy, as XPS sees it, less its element's mean in the perfect cell. An initial-state shift has no hole, and is that of the depth of r²SCAN's 1s level, for the metals too. A shift with the hole comes from the cost in total energy of taking an electron from one atom's O 1s, In 3d, Ga 2p or Zn 2p shell and out of the cell, while the valence electrons relax, without spin, and the atoms and the other core electrons are held. That cost less the 1s level's depth is set against its mean over eight O, or two atoms of that metal, drawn at random from the perfect cell, and the difference is added to the initial-state shift. So a cell's drawn atoms of one element have the same mean shift in every method, and the methods' agreement on the metals is partly by construction. The crystals were relaxed in r²SCAN in VASP, and then run likewise. In, Ga and Zn count as bonded to O within 2.65, 2.35 and 2.5 Å, and to H within 2.45, 2.2 and 2.25, and H to O within 1.3.", "film's_making": "The film is modelled by 7 cubic, periodic and stoichiometric cells of 180 atoms, with no surface and no hydrogen of their own. A learned potential cooled each from a melt, at 30 K/ps from 1,900 to 700 K, at no pressure. Most compositions were cooled more slowly, but those like this one then tend to crystallise. 5 more of this film's cells were dropped for beginning to crystallise. r²SCAN relaxed the cells to zero pressure, though a cube keeps a shear stress of about 1 GPa, and aged them: it put a vacancy (neutral, and +2) or a proton at each O, or a hydride beside each metal atom, relaxed, undid that and relaxed again, and kept any form that was over 0.04 eV lower with no O–O or metal–metal bond. A wider search can still find lower ones. A sputtered or ALD film isn't made so, and its structure may differ.", "known_errors": "An initial-state shift can have the wrong sign beside a defect: in our first 450 or so defects, r²SCAN's hole added 0.4 to 1.0 eV at a hydroxyl, and took 0.3 to 1.0 eV from a metal with trapped electrons, 0.2 ± 0.1 from a hydride's metal and 0.1 ± 0.2 from an O beside a vacancy. Beside a charged defect that was alone, with no free carriers, the shifts would be roughly 0.2 eV higher for each positive charge and lower for each negative one, which can be 100% of them, and that isn't added. The few drawn atoms leave the zero of the shifts with a hole unsure by about 0.04 eV, or 8% of a shift of 0.5 eV. In five defects' cells, a cutoff of 600 eV or four k-points moved r²SCAN's shifts by at most 0.01 eV, or 2% of their mean size. Between gases, such shifts were within about 5% of those of PySCF with all electrons, though each metal had only two or three gases. No larger cell was tried, and no second code has repeated a film.", "lab_check": "Against hydroxyls' measured O 1s shifts in eight crystalline hydroxides and oxyhydroxides, r²SCAN's were 14% (0.16 eV) off on average, mostly too small, which passes our bar of 25%. LAK's and HSE06's were 12% off. In amorphous InGaZnO₄, ZnGa₂O₄ and ZnAl₂O₄, seven separations of O 1s from a metal's line, less the same in that metal's own oxide, were 92% (0.23 eV) off in r²SCAN, which misses that bar, though the sources themselves scatter by 0.1 to 0.3 eV. The shifts of metal–metal bonds in GaSe and InSe had the right sign and were 33% too small, but are too few for a test. No shift at a vacancy or a hydride was checked.", "series": "XPS shifts: perfect cells of amorphous In₂O₃", "cell": {"name": "cell 1", "atoms": "In72 O108", "side_Å": 13.46, "film's_density_g/cm³": 6.77}, "atoms": [{"line": "In 3d of atom 20", "neighbours": "O at 2.13, 2.14, 2.15, 2.17, 2.28 and 2.30 Å; nearest metal In at 3.13 Å", "initial-state_shift_in_r²SCAN_eV": -0.21, "shift_with_the_hole_eV": {"r²SCAN": -0.18, "LAK": -0.18, "HSE06": -0.19}}, {"line": "In 3d of atom 61", "neighbours": "O at 2.08, 2.14, 2.18, 2.22, 2.31 and 2.37 Å; nearest metal In at 3.32 Å", "initial-state_shift_in_r²SCAN_eV": 0.0, "shift_with_the_hole_eV": {"r²SCAN": -0.02, "LAK": -0.02, "HSE06": -0.02}}, {"line": "O 1s of atom 73", "neighbours_(and_how_many_O_each_metal_has)": "In at 2.11 Å (5 O), In at 2.22 Å (6 O), In at 2.23 Å (6 O), In at 2.26 Å (6 O)", "initial-state_shift_in_r²SCAN_eV": -0.01, "shift_with_the_hole_eV": {"r²SCAN": -0.07, "LAK": -0.07, "HSE06": -0.07}}, {"line": "O 1s of atom 99", "neighbours_(and_how_many_O_each_metal_has)": "In at 2.14 Å (5 O), In at 2.16 Å (5 O), In at 2.18 Å (6 O), In at 2.24 Å (5 O)", "initial-state_shift_in_r²SCAN_eV": 0.32, "shift_with_the_hole_eV": {"r²SCAN": 0.35, "LAK": 0.35, "HSE06": 0.35}}, {"line": "O 1s of atom 103", "neighbours_(and_how_many_O_each_metal_has)": "In at 2.08 Å (5 O), In at 2.14 Å (6 O), In at 2.18 Å (6 O), In at 2.41 Å (6 O)", "initial-state_shift_in_r²SCAN_eV": 0.79, "shift_with_the_hole_eV": {"r²SCAN": 0.77, "LAK": 0.78, "HSE06": 0.79}}, {"line": "O 1s of atom 105", "neighbours_(and_how_many_O_each_metal_has)": "In at 2.10 Å (6 O), In at 2.12 Å (6 O), In at 2.17 Å (6 O), In at 2.21 Å (5 O)", "initial-state_shift_in_r²SCAN_eV": 0.42, "shift_with_the_hole_eV": {"r²SCAN": 0.51, "LAK": 0.5, "HSE06": 0.52}}, {"line": "O 1s of atom 113", "neighbours_(and_how_many_O_each_metal_has)": "In at 2.11 Å (5 O), In at 2.15 Å (5 O), In at 2.27 Å (6 O), In at 2.36 Å (6 O)", "initial-state_shift_in_r²SCAN_eV": 0.12, "shift_with_the_hole_eV": {"r²SCAN": 0.09, "LAK": 0.09, "HSE06": 0.09}}, {"line": "O 1s of atom 151", "neighbours_(and_how_many_O_each_metal_has)": "In at 2.10 Å (5 O), In at 2.25 Å (6 O), In at 2.25 Å (6 O), In at 2.30 Å (6 O)", "initial-state_shift_in_r²SCAN_eV": 0.03, "shift_with_the_hole_eV": {"r²SCAN": -0.01, "LAK": -0.01, "HSE06": -0.03}}, {"line": "O 1s of atom 172", "neighbours_(and_how_many_O_each_metal_has)": "In at 2.08 Å (6 O), In at 2.15 Å (5 O), In at 2.16 Å (5 O), In at 2.26 Å (6 O)", "initial-state_shift_in_r²SCAN_eV": -0.15, "shift_with_the_hole_eV": {"r²SCAN": -0.06, "LAK": -0.08, "HSE06": -0.07}}, {"line": "O 1s of atom 174", "neighbours_(and_how_many_O_each_metal_has)": "In at 2.08 Å (5 O), In at 2.18 Å (6 O), In at 2.20 Å (5 O)", "initial-state_shift_in_r²SCAN_eV": 0.02, "shift_with_the_hole_eV": {"r²SCAN": -0.04, "LAK": -0.02, "HSE06": -0.05}}], "initial-state_shifts_of_all_its_atoms_in_r²SCAN_eV": {"In": {"atoms": 72, "standard_deviation": 0.2, "least": -0.47, "most": 0.43, "mean_by_neighbours,_where_three_or_more_have_them": {"the 35 with 5 O": 0.02, "the 35 with 6 O": -0.03}}, "O": {"atoms": 108, "standard_deviation": 0.27, "least": -0.6, "most": 0.79, "mean_by_neighbours,_where_three_or_more_have_them": {"the 36 with In3": -0.23, "the 72 with In4": 0.11}}}, "mean_binding_energy_of_O_1s_less_a_metal_line's,_less_the_same_in_its_crystalline_oxide_eV": {"In 3d, against In₂O₃": {"r²SCAN": -0.14, "LAK": -0.14, "HSE06": -0.13}}, "mean_seconds_for_one_hole_on_16_vCPUs,_with_the_last_two_starting_from_r²SCAN's_orbitals": {"the start in PBEsol": 299, "r²SCAN": 399, "LAK": 516, "HSE06": 2313}, "run_times": ["r²SCAN ground state, with core levels and field gradients, in VASP (180 atoms): 620 s on 16 vCPUs (Intel Xeon).", "single points with a core hole in r²SCAN, then LAK, then HSE06, in VASP, 10 runs (180 atoms): 2,651 to 4,039 s each on 16 vCPUs (AMD EPYC, Intel Xeon).", "LAK ground state, with core levels and field gradients, in VASP (180 atoms): 4,996 s on 16 vCPUs (AMD EPYC).", "HSE06 ground state, with core levels and field gradients, in VASP (180 atoms): 2,808 s on 16 vCPUs (AMD EPYC)."]}